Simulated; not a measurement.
{"defect": "Si in place of As", "passivant": "H", "place": "3.8 Å into the In₀.₅Ga₀.₅As from interface 1, the upper As-terminated (001) face of In₀.₅Ga₀.₅As under Al₂O₃", "stack": "Al₂O₃ on As-terminated In₀.₅Ga₀.₅As(001)", "series": ["H beside an impurity on one As site of In₀.₅Ga₀.₅As (at As85) in a stack of Al₂O₃ on As-terminated In₀.₅Ga₀.₅As(001), by the impurity"], "model": "The clean cell has 247 atoms and is 11.8 × 11.7 Å in the plane. It repeats 20 Å of In₀.₅Ga₀.₅As and 12 Å of amorphous Al₂O₃, with no vacuum. The cell is a periodic stack of 20 Å of In₀.₅Ga₀.₅As(001), at its own r²SCAN lattice in the plane, and 12 Å of amorphous Al₂O₃, of about 3.2 g/cm³. The alloy is ordered, with In and Ga in alternate planes that are normal to the interface. The channel's two faces have 13 As–Al and 4 As–H bonds, and 4 As–As between their own atoms. The film has just enough oxygen to close every shell. The learned potentials NEP89 and PET-MAD melted the film and cooled it over about 110 ps, with restraints that kept the faces' chosen bonds, the layers and a small dipole, and kept it from crystallising. It was chosen from several such quenches for a clean gap and a weak field in the channel, in r²SCAN. r²SCAN made and undid 12 defects in it, to let it settle, and relaxed its atoms and its period. A real interface has many local structures, and this is only one model. Its faces' As was allowed to bond to the film's metal but not to O, which sets a large dipole. Seven As atoms there are threefold. In HSE06 the film's bands, and probably its defects' levels with them, lie 1.7 eV lower against the channel than on a cation-terminated (001) face, and the barrier for electrons is 1.1 eV in place of 2.8. Measured barriers are nearer the latter.", "method": "Plane-wave PAW DFT in our DFT code, with waves that fade out about a cutoff of 510 eV and end at 561, the one k-point (¼, ¼, ¼) and 0.01 eV of Gaussian smearing. The meta-GGA r²SCAN and the screened hybrid HSE06 each relaxed all the atoms, at a fixed lattice. The learned potential PET-MAD, which knows no charge, relaxed 46 starts of the bare defect and 84 with the passivant, and proposed their forms. Rough neutral single points, and then the relaxed states' orbitals, suggested which charges could be stable with the Fermi level between about -0.2 and 1.2 eV on HSE06's scale below. No charge past ±4 was tried, nor past ±2 in a cell that differs from the clean one only by an O atom or an added H. r²SCAN relaxed the likeliest forms, and any that were built by rule, with the charge +1, 0 or −1 when bare and 0, −1 or −2 with the passivant. In each charge that the bare defect or the passivated one held, it also relaxed any new form among the lowest two that another learned potential found from those forms and 32 or more distortions. For the bare and the passivated defect that search had two rounds, whose starts and forms are counted together, repeats included. The second had more and other distortions, and handed up to twice as many forms to r²SCAN. In the end, in the model of the images, one Gaussian and its dipole were replaced, unless that gave a lower energy, by three Gaussian charges of either sign, at the defect's centre and 4 Å above and below it, which add up to its own and are fitted to the far atoms' potential. The forms were then ranked again. HSE06 relaxed the lowest of them, and further starts. Each charge's lowest state was then solved again with a free spin and a search for lower electronic states. A charge counts only if it stays at the defect, and its periodic images are removed by this study's own solution of Komsa and Pasquarello's model for layered dielectrics. The single points are only of the charges that HSE06 holds. So small a cell can't show a shallow level. A layer's band edges are calculated apart, in the same functional on a k-mesh, and lined up by the potential at its inner atoms. They are the bulk material's, and lack a thin layer's confinement, though a monolayer's are those of the lone sheet. A crystal's have r²SCAN's shift from spin–orbit coupling, which nothing else has, and a glass's lie in the tails of its bands. No energy has vibrations or temperature.", "known_errors": "Against 10 measured activation energies of H₂'s reaction with dangling bonds and of the H's loss, with zero-point terms, HSE06 was 0.35 eV off on average (16% of their size). That missed our marks, but beat predicting no change between like cases. The others' mean misses were: HISS 0.36 eV (17%), r²SCAN 0.39 eV (18%). At the Si and Ge of a channel, its barriers counted from H₂ in the gas were on average 0.33 eV too low (21%), and its energies to free an H atom 0.48 eV too high (18%). Some of the measured barriers count from H₂ dissolved in the oxide, which could move that first error by 0.1 eV (6%) either way. Those are all in Si, SiGe, SiC or SiO₂, and no other material's, passivant's or step's energy was checked. r²SCAN's anharmonic X–H stretches were on average 2.6% from 12 measured ones, some of them on free surfaces. That failed our check, as it did no better between like cases than predicting no change. Against 10 measured levels of dangling bonds at Si and SiC under SiO₂, HSE06 was 0.58 eV off on average (28% of the gap). That failed our check, as it did no better between like cases than predicting no change. On Si its +1/0 levels were on average 0.31 eV too low (28%), and its 0/−1 levels 0.13 eV too high (12%). On SiC those of a C adatom over a second-layer C, which may not be the measured centre, were 2.01 eV too high (62%). Against 46 measured levels of main-group defects in bulk crystals, placed in the middle of such stacks' channels, HSE06 gave a value for 43, and was 0.13 eV off on average (7% of the gap). That missed our marks, but beat predicting no change between like cases. Against 24 measured levels of transition metals placed likewise, HSE06 was 0.18 eV off on average (13% of the gap). That passed our check. Against 9 measured levels in insulators, which are less surely assigned, HSE06 gave a value for 7, and was 0.54 eV off on average (8% of the insulator's calculated gap), mostly too low. That missed our marks, but beat predicting no change between like cases. Against 36 measured valence offsets at insulators, HSE06 was 0.73 eV off on average (36% of their size), mostly too low. That missed our marks, but beat predicting no change between like cases. HSE06's isotropic hyperfine couplings were a median of 22% from 9 measured ones. That missed our marks, but beat predicting no change between like cases. This stack's HSE06 barrier for holes from In₀.₅Ga₀.₅As into amorphous Al₂O₃, as a mean over its interfaces, is 1.17 eV (44%) over one laboratory's measurement. This stack's HSE06 barrier for electrons from the valence edge of In₀.₅Ga₀.₅As into amorphous Al₂O₃, as a mean over its interfaces, is 1.76 eV (52%) under the median of 2 laboratories' measurements. A 4×4 k-mesh moved r²SCAN's formation energies of seven defects by up to 0.03 eV (about 1%) in a stack on Si that is 12 Å wide, and a Si vacancy's by 0.18 eV (about 5%) in one of 11 Å. The search for forms had one round unless the method says two, and it can miss a lower one, above all in a glass. After one round, a harder search put some charge over 0.1 eV lower in r²SCAN in 18 of 70 random defects, by 0.55 eV on average (19% of those formation energies) and up to 1.3. After two, a third round did so in 8 of 50 others, by 0.47 eV on average (23% of those formation energies) and up to 1.0. A state with fewer than two unpaired electrons had our DFT code's light search for lower electronic states, and its standard one lowered none of 180 such states. In 139 defects, VASP's r²SCAN levels on the same structures differed by 0.02 eV on average (0.8% of the first layer's HSE06 gap). In 73 cases drawn at random, a wider search from another seed found a passivated form over 0.1 eV lower in r²SCAN for 21, by up to 3.44 eV (74% of its binding energy). In 69 cases, VASP's r²SCAN binding energy on the same structures differed by 0.03 eV on average (0.5%).", "notes": ["In HSE06's charge −1 and −2 the passivant isn't bonded to Si248, as it is in the rest. A level between the two sorts moves the passivant, which may have a barrier.", "The lone interstitial: In HSE06's charge +1 it brings the new bond As51–H248.", "Bare: None of the other charges that were tried gave HSE06 a deep level in that range. This cell can't show a shallow level.", "With the passivant: In charge −2 the atoms ended in different forms in HSE06 and r²SCAN, so part of their difference is one of structure.", "With the passivant: In charge −1 it lies 2.7 Å into the In₀.₅Ga₀.₅As from interface 1, the upper As-terminated (001) face of In₀.₅Ga₀.₅As under Al₂O₃.", "With the passivant: In charge −2 it lies 2.1 Å into the In₀.₅Ga₀.₅As from interface 1, the upper As-terminated (001) face of In₀.₅Ga₀.₅As under Al₂O₃.", "With the passivant: At a level outside the gap of In₀.₅Ga₀.₅As, one of the two charges would in time give its carrier to those bands. It stays at the defect here, since this thin cell's gap is wider or its own atoms hold it."], "conventions": "Edges, levels and orbitals count from each functional's own valence edge of In₀.₅Ga₀.₅As, where that layer comes nearest to the bare defect, though a lone interstitial inside that layer counts from the edge at its own place. A built-in field makes that edge vary with depth, which moves any energy that changes the charge. A binding energy is what it takes to remove the passivant, and a reaction energy is negative where passivation gives energy off. An energy at an edge or at mid-gap has the Fermi level there in In₀.₅Ga₀.₅As, and each defect in its lowest held charge. Atoms keep their numbers in the clean stack, added ones follow those, and z runs across the layers. Each near atom is at its periodic image nearest the defect, so a bond may cross the cell's edge. An IAO charge is an atom's charge in our DFT code's intrinsic atomic orbitals.", "band_edges_eV": {"HSE06": {"In₀.₅Ga₀.₅As": {"valence": 0.0, "conduction": 0.52}, "amorphous Al₂O₃": {"valence": -4.07, "conduction": 1.37}}, "HISS": {"In₀.₅Ga₀.₅As": {"valence": 0.0, "conduction": 0.84}, "amorphous Al₂O₃": {"valence": -4.67, "conduction": 1.84}}, "TASK": {"In₀.₅Ga₀.₅As": {"valence": 0.0, "conduction": 0.83}, "amorphous Al₂O₃": {"valence": -3.77, "conduction": 2.35}}, "r²SCAN": {"In₀.₅Ga₀.₅As": {"valence": 0.0, "conduction": 0.19}, "amorphous Al₂O₃": {"valence": -3.41, "conduction": 0.96}}, "G₀W₀ from HSE06, in the bulk crystal, on HSE06's scale, with no like correction to the defect's levels": {"known_error": "G₀W₀'s edges aren't shown to be better than the hybrids'. It has no vertex terms or vibrations, its gap of Si is 1.41 eV, or 26% over the 1.12 measured at room temperature, and a start from r²SCAN made seven crystals' gaps 6 to 15% narrower.", "In₀.₅Ga₀.₅As": {"valence": -0.53, "conduction": 0.14}}}, "binding_energy_eV": {"against a free H atom": {"with both in charge −1": {"HSE06": 1.03, "HISS": 1.06, "r²SCAN": 1.19}, "at the valence edge": {"HSE06": 2.62, "HISS": 2.84, "r²SCAN": 2.5}, "at mid-gap": {"HSE06": 2.36, "HISS": 2.42, "r²SCAN": 2.4}, "at the conduction edge": {"HSE06": 2.1, "HISS": 2.0, "r²SCAN": 2.31}}, "against interstitial H, as found at one place 9.1 Å into the In₀.₅Ga₀.₅As": {"at the valence edge, where HSE06 gives that the charge +1": {"HSE06": 0.97, "r²SCAN": 0.96}, "at mid-gap, where HSE06 gives that the charge +1": {"HSE06": 0.97, "r²SCAN": 0.96}, "at the conduction edge, where HSE06 gives that the charge +1": {"HSE06": 0.97, "r²SCAN": 0.96}}}, "reaction_energy_at_mid-gap_eV": {"exchanging atoms with H₂ molecules": {"HSE06": -0.1, "HISS": -0.15, "r²SCAN": -0.07}}, "effect on the gap of In₀.₅Ga₀.₅As": {"bare, it has the charge −1 across the gap, as a fixed charge or an ionised acceptor; with the passivant, it is neutral across the gap": ["HSE06", "HISS", "TASK", "r²SCAN"]}, "lowest_held_charges_as_the_Fermi_level_rises_through_that_gap": {"bare": {"HSE06": ["−1"], "HISS": ["−1"], "TASK": ["−1"], "r²SCAN": ["−1"]}, "passivated": {"HSE06": ["0"], "HISS": ["0"], "TASK": ["0"], "r²SCAN": ["0"]}}, "charge_transition_levels_eV": {"bare": "No deep level was found.", "passivated": {"0/−1, which are never the lowest together in HSE06": {"HSE06": 1.59, "HISS": 1.78, "TASK": 1.49, "r²SCAN": 1.3}, "0/−2": {"HSE06": 1.18, "HISS": 1.37, "TASK": 1.13, "r²SCAN": 0.95}, "−1/−2, which are never the lowest together in HSE06": {"HSE06": 0.77, "HISS": 0.95, "TASK": 0.77, "r²SCAN": 0.59}}}, "agreement_of_the_functionals": {"spread_of_the_binding_energy_at_mid-gap": "0.06 eV, or 3% of HSE06's binding energy", "all_give_the_reaction_with_the_elements_one_sign": true}, "bare_at_mid-gap_in_HSE06": [{"charge": "−1", "net_spin_moment_mu_B": 0, "atoms": [{"atom": "Si248", "bonds_angstrom": {"Ga94": 2.401, "Ga80": 2.407, "In77": 2.579, "In95": 2.584}, "bond_angles_degrees": [103.2, 104.2, 104.6, 110.6, 113.7, 118.8], "iao_charge": -0.2}], "new_bonds_angstrom": {"In77–Si248": 2.58, "Ga80–Si248": 2.41, "Ga94–Si248": 2.4, "In95–Si248": 2.58}, "largest_move_of_a_host_atom_angstrom": {"within 5 Å": 0.12, "beyond": 0.1}, "included_correction_for_periodic_images_eV": 0.04}], "passivated_in_HSE06": [{"charge": "0", "net_spin_moment_mu_B": 0, "atoms": [{"atom": "Si248", "bonds_angstrom": {"H249": 1.533, "Ga80": 2.407, "Ga94": 2.416, "In77": 2.589}, "bond_angles_degrees": [99.6, 104.1, 107.6, 110.5, 115.8, 119.1], "iao_charge": 0.0}, {"atom": "H249", "bonds_angstrom": {"Si248": 1.533, "In95": 2.042}, "bond_angles_degrees": [139.6], "iao_charge": -0.11}], "new_bonds_angstrom": {"In77–Si248": 2.59, "Ga80–Si248": 2.41, "Ga94–Si248": 2.42, "In95–H249": 2.04, "Si248–H249": 1.53}, "largest_move_of_a_host_atom_angstrom": {"within 5 Å": 0.45, "beyond": 0.06}, "included_correction_for_periodic_images_eV": 0.0, "near_atoms_angstrom": {"H249": [-0.29, 0.55, 0.44], "Si248": [0.29, -0.55, -0.44], "Ga80": [1.5, 0.81, -2.03], "In95": [-2.03, 1.01, 1.41], "Ga94": [1.54, -1.94, 1.09], "In77": [-1.42, -1.97, -1.77], "As88": [2.79, 2.26, -0.54], "As98": [-2.64, -1.36, 2.35], "As103": [-0.67, 3.14, 2.15], "As84": [-3.23, 2.3, -0.49], "As102": [2.82, -0.37, 2.89], "As71": [0.13, 2.36, -3.39], "As101": [0.16, -3.52, 2.4], "Ga96": [1.62, 3.91, 0.89], "In79": [-1.41, 3.78, -1.8], "As70": [2.94, -0.66, -3.38], "O246": [-0.29, 1.04, 4.46], "As86": [2.95, -3.55, -0.23], "As69": [0.15, -3.44, -3.33]}}, {"charge": "−1", "net_spin_moment_mu_B": 1, "atoms": [{"atom": "Si248", "bonds_angstrom": {"Ga94": 2.406, "Ga80": 2.418, "In77": 2.591, "In95": 2.599}, "bond_angles_degrees": [101.0, 103.0, 103.1, 111.3, 113.1, 122.1], "iao_charge": -0.2}, {"atom": "H249", "bonds_angstrom": {"Ga96": 1.633}, "iao_charge": -0.11}, {"atom": "As103", "bonds_angstrom": {"Al171": 2.4, "As100": 2.449, "In95": 2.646}, "bond_angles_degrees": [101.8, 118.0, 124.0], "iao_charge": -0.12, "iao_charge_in_the_clean_stack": -0.18}, {"atom": "Ga96", "bonds_angstrom": {"H249": 1.633, "As88": 2.437, "As104": 2.498, "As87": 2.529}, "bond_angles_degrees": [96.8, 106.1, 108.6, 109.1, 110.7, 124.2], "iao_charge": 0.06, "iao_charge_in_the_clean_stack": 0.07}], "new_bonds_angstrom": {"In77–Si248": 2.59, "Ga80–Si248": 2.42, "Ga94–Si248": 2.41, "In95–Si248": 2.6, "Ga96–H249": 1.63}, "broken_bonds_angstrom": {"Ga96–As103": 3.5}, "largest_move_of_a_host_atom_angstrom": {"within 5 Å": 0.66, "beyond": 0.18}, "hirshfeld_spins": {"As103": 0.44, "As100": 0.1, "Ga96": 0.09}, "hyperfine_couplings_MHz": [{"atom": "As103", "isotope": "As-75", "isotropic": 469.0, "principal_values": [304.4, 314.3, 788.2]}, {"atom": "Ga96", "isotope": "Ga-69", "isotropic": 291.4, "principal_values": [258.9, 262.5, 352.8]}, {"atom": "H249", "isotope": "H-1", "isotropic": 113.5, "principal_values": [103.9, 106.9, 129.7]}, {"atom": "As100", "isotope": "As-75", "isotropic": 13.4, "principal_values": [-30.0, -13.2, 83.3]}], "localised_orbitals": [{"eV": 0.25, "spin": "up", "filling": 1.0, "share_on_the_near_atoms": 0.61, "largest_shares": {"As103": 0.28, "H249": 0.12, "As100": 0.11, "As97": 0.05}}], "included_correction_for_periodic_images_eV": 0.04}, {"charge": "−2", "net_spin_moment_mu_B": 0, "atoms": [{"atom": "Si248", "bonds_angstrom": {"Ga80": 2.411, "Ga94": 2.424, "In77": 2.578, "In95": 2.592}, "bond_angles_degrees": [103.2, 103.6, 106.2, 112.2, 113.6, 116.5], "iao_charge": -0.2}, {"atom": "H249", "bonds_angstrom": {"Al114": 1.639}, "iao_charge": -0.26}, {"atom": "O137", "bonds_angstrom": {"Al178": 1.782, "Al192": 1.857, "Al138": 1.995}, "bond_angles_degrees": [91.1, 118.0, 142.9], "iao_charge": -0.89, "iao_charge_in_the_clean_stack": -0.89}, {"atom": "Al157", "bonds_angstrom": {"O132": 1.753, "O168": 1.797, "O125": 1.825, "O154": 1.879}, "bond_angles_degrees": [95.4, 96.5, 97.4, 104.3, 107.1, 150.8], "iao_charge": 1.33, "iao_charge_in_the_clean_stack": 1.31}, {"atom": "Al155", "bonds_angstrom": {"O226": 1.732, "O243": 1.747, "O174": 1.766, "O139": 1.818}, "bond_angles_degrees": [90.1, 106.2, 107.4, 115.5, 117.6, 119.2], "iao_charge": 1.36, "iao_charge_in_the_clean_stack": 1.34}, {"atom": "O164", "bonds_angstrom": {"Al235": 1.683, "Al192": 1.707}, "bond_angles_degrees": [125.8], "iao_charge": -0.95, "iao_charge_in_the_clean_stack": -0.92}], "new_bonds_angstrom": {"In77–Si248": 2.58, "Ga80–Si248": 2.41, "Ga94–Si248": 2.42, "In95–Si248": 2.59, "Al114–H249": 1.64, "O137–Al138": 1.99}, "broken_bonds_angstrom": {"O137–Al157": 2.4, "Al155–O164": 2.78}, "largest_move_of_a_host_atom_angstrom": {"within 5 Å": 0.33, "beyond": 0.44}, "included_correction_for_periodic_images_eV": 0.32}], "hydrogen's_vibrations_in_r²SCAN": {"charge": "0", "harmonic_modes_of_its_H_with_all_other_atoms_held_per_cm": [474, 686, 1933], "their_zero_point_energy_eV": {"H": 0.192, "D": 0.136}}, "higher_forms_with_the_passivant": {"charge 0": {"r²SCAN": [{"eV_higher": 0.29, "net_spin_moment_mu_B": 0, "new_bonds_angstrom": {"In77–Si248": 2.58, "Ga80–H249": 1.76, "Ga94–Si248": 2.4, "In95–Si248": 2.58, "Si248–H249": 1.54}}, {"eV_higher": 0.32, "net_spin_moment_mu_B": 0, "new_bonds_angstrom": {"In77–Si248": 2.59, "Ga80–Si248": 2.41, "Ga94–Si248": 2.4, "In95–Si248": 2.59, "As103–H249": 1.52}, "broken_bonds_angstrom": {"Ga96–As103": 3.83}}, {"eV_higher": 0.36, "net_spin_moment_mu_B": 0, "new_bonds_angstrom": {"In77–Si248": 2.57, "Ga80–Si248": 2.4, "Ga94–H249": 1.75, "In95–Si248": 2.59, "Si248–H249": 1.57}}, {"eV_higher": 0.52, "net_spin_moment_mu_B": 0, "new_bonds_angstrom": {"In77–Si248": 2.59, "Ga80–Si248": 2.4, "Ga94–Si248": 2.4, "In95–Si248": 2.57, "As103–H249": 1.53}, "broken_bonds_angstrom": {"Ga96–As103": 4.0}}, {"eV_higher": 0.77, "net_spin_moment_mu_B": 0, "new_bonds_angstrom": {"In77–Si248": 2.58, "Ga80–Si248": 2.4, "As88–H249": 1.54, "In91–H249": 2.05, "Ga94–Si248": 2.39, "In95–Si248": 2.58}, "broken_bonds_angstrom": {"As88–In91": 3.48}}]}, "charge −2": {"r²SCAN": [{"eV_higher": 0.05, "net_spin_moment_mu_B": 0, "new_bonds_angstrom": {"In77–Si248": 2.58, "Ga80–Si248": 2.41, "Ga94–Si248": 2.42, "In95–Si248": 2.59, "Al114–H249": 1.63, "O137–Al138": 2.04}, "broken_bonds_angstrom": {"O137–Al157": 2.33, "Al155–O164": 2.75}}]}}, "run_times": ["r²SCAN relaxation in our DFT code, 24 runs (247 to 248 atoms): 112 to 708 s each on 16 vCPUs (AMD EPYC).", "search of the defect's forms with the learned potential PET-MAD, 6 runs (247 to 248 atoms): 120 to 609 s each on 16 vCPUs (AMD EPYC, Intel Xeon).", "r²SCAN single point with a search for lower states in our DFT code, 4 runs (247 to 248 atoms): 107 to 153 s each on 32 vCPUs (AMD EPYC).", "r²SCAN rough single points on the proposed forms in our DFT code, 18 runs (247 to 248 atoms): 106 to 317 s each on 16 vCPUs (AMD EPYC, AMD EPYC 9755, Intel Xeon).", "r²SCAN relaxation in our DFT code, 37 runs (247 to 248 atoms): 13 to 46 s each on one H100.", "relaxations with a learned potential, and not DFT, 14 runs (247 to 248 atoms): 7 to 18 s each on one shared H100.", "r²SCAN single point with a search for lower states in our DFT code, 5 runs (247 to 248 atoms): 15 to 24 s each on one H100.", "HSE06 relaxation in our DFT code, 5 runs (247 to 248 atoms): 231 to 503 s each on 32 vCPUs (AMD EPYC).", "HSE06 single point with a search for lower states in our DFT code, 4 runs (247 to 248 atoms): 51 to 55 s each on one H200.", "HSE06 relaxation in our DFT code, 6 runs (247 to 248 atoms): 20 to 46 s each on one H100.", "HSE06 single point with a search for lower states in our DFT code, 4 runs (247 to 248 atoms): 54 to 66 s each on one H100.", "HISS single point with a search for lower states in our DFT code, 4 runs (247 to 248 atoms): 69 to 95 s each on one H100.", "HISS single point with a search for lower states in our DFT code (247 atoms): 81 s on one H200.", "TASK single point with a search for lower states in our DFT code, 4 runs (247 to 248 atoms): 15 to 24 s each on one H100.", "TASK single point with a search for lower states in our DFT code (247 atoms): 102 s on 32 vCPUs (AMD EPYC).", "r²SCAN displacements of hydrogen in our DFT code (248 atoms): 354 s on 16 vCPUs (Intel Xeon 6975P-C)."]}